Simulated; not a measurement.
{"formula": "LiEuP4O12", "space_group": "C2/c", "property": "effective masses", "method": {"name": "r²SCAN without spin–orbit coupling or phonons, as the bare bands' conductivity masses, averaged over each edge's carriers at 300 K", "program": "The DFT code and BoltzTraP2 26.3.1", "known_error": "We have no test on magnets or on bands as narrow as its electrons' and holes', whose masses depend strongly on the functional, and whose real carriers often hop as small polarons."}, "notes": ["A carrier's mass is the harmonic mean over directions.", "The distance to the next band is the least at one k-point, among the states within 0.1 eV of the edge.", "A density-of-states mass is that of one band with both spins which would hold as many carriers.", "Spin–orbit coupling on its heavy atoms can change the masses markedly.", "The moments are held in their order, which a real crystal may have lost at 300 K. Another order, even of nearly the same energy, can halve or double a heavy mass.", "Values are capped at 50 mₑ. A heavier mass is only rough, and the interpolation's noise can make it far too light.", "Coordinates of k are in the reciprocal axes of the conventional cell.", "The remaining notes are on the crystal's structure and ground state.", "r²SCAN puts Eu's filled 4f levels too high, which narrows the gap of a compound of divalent Eu or closes it, and its volume can be 5% too small. It also binds trivalent Eu too weakly, by about 0.6 eV for each Eu atom beyond its usual error, in our test against measurement.", "Beside the open 4f shell of trivalent Ce, Eu or Yb, the gap in r²SCAN usually opens at the 4f levels, and was 4 to 8 times too narrow in our tests on five oxides.", "r²SCAN can choose the wrong magnetic order, or give one to a crystal that really has none."], "caution": "Some of these results are doubtful; see the notes after them.", "values": {"electron_mass_mₑ": "over 50", "electron_masses_by_direction_mₑ": {"along b": "over 50", "at 6° from c": "over 50", "at 6° from the normal to the bc plane": "over 50"}, "electron_density_of_states_mass_mₑ": 24, "effective_density_of_conduction_states_at_300_K_per_cm3": 3e+21, "conduction_bottom_at": "zone-boundary point k = (0.5, 0.5, 0)", "distance_to_the_next_conduction_band_of_its_spin_eV": 0.0, "distance_to_the_conduction_bottom_of_the_other_spin_eV": 3.77, "hole_mass_mₑ": 33, "hole_masses_by_direction_mₑ": {"at 4° from c": 21, "along b": 43, "at 4° from the normal to the bc plane": "over 50"}, "hole_density_of_states_mass_mₑ": 11, "effective_density_of_valence_states_at_300_K_per_cm3": 9.7e+20, "valence_top_at": "near k = (0, 0.35, 0)", "distance_to_the_next_valence_band_of_its_spin_eV": 0.0, "distance_to_the_valence_top_of_the_other_spin_eV": 0.25}, "structure": {"cell": {"a": 16.35, "b": 7.051, "c": 9.704, "beta": 126.11}, "sites": [["Li", "4e", 0, 0.2027, 0.25], ["Eu", "4e", 0, 0.6989, 0.25], ["P", "8f", 0.1376, 0.0586, 0.1614], ["P", "8f", 0.1478, 0.3414, 0.5958], ["O", "8f", 0.0646, 0.0067, 0.2009], ["O", "8f", 0.0732, 0.4046, 0.4159], ["O", "8f", 0.1138, 0.2226, 0.047], ["O", "8f", 0.1284, 0.3812, 0.7249], ["O", "8f", 0.1591, 0.1173, 0.5842], ["O", "8f", 0.2439, 0.0862, 0.3432]], "relaxed_in": "r²SCAN", "starting_structure": "a calculated one from the Materials Project"}, "ground_state": {"method": "r²SCAN", "program": "dft", "energy_above_hull_meV_per_atom": 0, "magnetic_order": "ferromagnetic", "kind_of_order_is_decided_in_this_method": false}, "notes_on_the_results": {"notes": ["The conduction band comes within 0.02 eV of its bottom at a point near k = (0, 0.35, 0) too.", "Electrons, whose edge lies at the zone-boundary point k = (0.5, 0.5, 0): 260 mₑ along b, 400 at 6° from c and 610 at 6° from the normal to the bc plane, with a harmonic mean of 370. Their band comes within 0.02 eV of that edge at a point near k = (0, 0.35, 0), where the gap counts as direct. Their density-of-states mass, that of one band with both spins which would hold as many carriers as all their valleys do, is 24.4 mₑ. At the edge's own wavevector, the next band of its spin lies 0.01 eV higher. Among the states within 0.1 eV of the edge, that vertical distance falls to zero. The other spin's edge lies about 3.77 eV higher.", "Holes, whose edge lies at a point near k = (0, 0.35, 0): 21.2 mₑ at 4° from c, 42.8 along b and 51 at 4° from the normal to the bc plane, with a harmonic mean of 33.2. Their density-of-states mass, that of one band with both spins which would hold as many carriers as all their valleys do, is 11.4 mₑ. At the edge's own wavevector, the next band of its spin lies 0.07 eV lower. Among the states within 0.1 eV of the edge, that vertical distance falls to zero. The other spin's edge lies about 0.25 eV lower.", "The gap of these bands, 0.78 eV, is well under HSE06's, 3.69, so their edges may be other states than the real ones, or have other shapes.", "The remaining notes are on the crystal's structure and ground state.", "Its Eu has a moment of about 6 μB, which marks it as trivalent, or nearly so. The real trivalent ion has no moment in its ground state, since its orbital moment, which is left out here, cancels its spin. r²SCAN also puts its one empty majority-spin 4f level at or just above the Fermi level, which closes any real gap or makes it far too narrow.", "The magnetic order is undecided, since the lowest states are too close to rank with confidence."]}, "run_times": {"this_property": ["r²SCAN single point with band energies, 5 runs (36 atoms, 96 k-points, spin-polarised): from 31 s (bands at 2 k-points) to 2.7 min (bands at 320 k-points) on 16 vCPUs (AMD EPYC), summing to 7.0 min.", "BoltzTraP2, band interpolation and Boltzmann transport (36 atoms, 20 bands, 61 irreducible k-points): 6 s on 4 vCPUs (AMD EPYC).", "Together these used 1.9 vCPU-hours."]}}